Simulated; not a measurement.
{"series": "Ions by the loss of X from Ta(O)X, in the gas", "what_changes": "the ligand X", "about": "These values are gathered from the members' own records, and the series may have further members that aren't given here. A pair of members is compared in the methods that have both. The methods disagree on it if two put it in opposite orders, each by more than any stated margin, and it's otherwise too close to tell if one is within that margin. Signs are counted likewise. A percentage is null where the mean size is within the margin. Agreement between methods doesn't show that they're right.", "quantities": [{"quantity": "the threshold at 0 K of dissociative attachment, with the electron on what is lost, in eV", "methods_and_checks": ["A threshold is the least energy that an electron has to bring for the parts at rest, with no barrier or resonance calculated, and a negative one means that the step gives out energy. Single points in PySCF, in a triple-zeta basis with diffuse functions (quadruple zeta for CCSD(T)), on ωB97X-D3(BJ) structures, with a shared spin–orbit shift and, unless the value is vertical, zero-point energy. A member may never have been made. Each ion has the lowest form that any start reached. Other isomers weren't searched for, and may lie lower. Thresholds of attachment aren't checked against measurements."], "members": [{"member": "e⁻ + Ta(O)H → TaO + H⁻ (X = H)", "note": "The singlet of Ta(O)H lies too close to its triplet to be sure of its spin.", "ωB97M-V": 1.69, "PBE0-D3(BJ)": 2.08, "r²SCAN-D4": 2.07, "B2GP-PLYP-D3(BJ)": 1.88, "CCSD(T)": 1.64}, {"member": "e⁻ + Ta(O)Me → TaO + CH3⁻ (X = Me)", "note": "In ωB97M-V, Ta(O)Me is a mixture of spins (⟨S²⟩ is 0.50, against 0.00 for a pure singlet), and no energy is corrected for that.", "ωB97M-V": 2.55, "PBE0-D3(BJ)": 2.83, "r²SCAN-D4": 2.86, "B2GP-PLYP-D3(BJ)": 2.59, "CCSD(T)": 2.43}, {"member": "e⁻ + TaOF → TaO + F⁻ (X = F)", "note": "In ωB97M-V, TaOF is a mixture of spins (⟨S²⟩ is 0.41, against 0.00 for a pure singlet), and no energy is corrected for that.", "ωB97M-V": 2.56, "PBE0-D3(BJ)": 2.72, "r²SCAN-D4": 2.87, "B2GP-PLYP-D3(BJ)": 2.48, "CCSD(T)": 2.5}, {"member": "e⁻ + TaOCl → TaO + Cl⁻ (X = Cl)", "note": "The methods disagree on the spin of TaOCl: the triplet is lower in PBE0-D3(BJ), by up to 0.03 eV. The relaxed TaOCl is taken as the singlet in every method. In ωB97M-V, TaOCl is a mixture of spins (⟨S²⟩ is 0.64, against 0.00 for a pure singlet), and no energy is corrected for that. Its own record has more doubts."}, {"member": "e⁻ + TaOBr → TaO + Br⁻ (X = Br)", "note": "The methods disagree on the spin of TaOBr: the singlet is lower in ωB97M-V, by up to 0.04 eV. The relaxed TaOBr is taken as the triplet in every method.", "ωB97M-V": 0.3, "PBE0-D3(BJ)": 0.65, "r²SCAN-D4": 0.71, "B2GP-PLYP-D3(BJ)": 0.48, "CCSD(T)": 0.26}, {"member": "e⁻ + TaOI → TaO + I⁻ (X = I)", "note": "The singlet of TaOI lies too close to its triplet to be sure of its spin.", "ωB97M-V": -0.19, "PBE0-D3(BJ)": 0.19, "r²SCAN-D4": 0.22, "B2GP-PLYP-D3(BJ)": 0.09, "CCSD(T)": -0.22}, {"member": "e⁻ + TaO(NH2) → TaO + NH2⁻ (X = NH2, amido)", "note": "In ωB97M-V, TaO(NH2) is a mixture of spins (⟨S²⟩ is 0.21, against 0.00 for a pure singlet), and no energy is corrected for that.", "ωB97M-V": 3.37, "PBE0-D3(BJ)": 3.59, "r²SCAN-D4": 3.58, "B2GP-PLYP-D3(BJ)": 3.35, "CCSD(T)": 3.32}, {"member": "e⁻ + TaO(OH) → TaO + OH⁻ (X = OH, hydroxo)", "note": "In ωB97M-V, TaO(OH) is a mixture of spins (⟨S²⟩ is 0.28, against 0.00 for a pure singlet), and no energy is corrected for that.", "ωB97M-V": 3.29, "PBE0-D3(BJ)": 3.47, "r²SCAN-D4": 3.53, "B2GP-PLYP-D3(BJ)": 3.21, "CCSD(T)": 3.2}, {"member": "e⁻ + TaO(OMe) → TaO + OCH3⁻ (X = OMe, methoxo)", "note": "In ωB97M-V, TaO(OMe) is a mixture of spins (⟨S²⟩ is 0.18, against 0.00 for a pure singlet), and no energy is corrected for that.", "ωB97M-V": 3.08, "PBE0-D3(BJ)": 3.2, "r²SCAN-D4": 3.25, "B2GP-PLYP-D3(BJ)": 3.12, "CCSD(T)": 3.11}]}, {"quantity": "the threshold at 0 K of dissociative ionisation, in eV", "methods_and_checks": ["A threshold is the least energy that an electron has to bring for the parts at rest, with no barrier or resonance calculated, and a negative one means that the step gives out energy. Single points in PySCF, in a triple-zeta basis with diffuse functions (quadruple zeta for CCSD(T)), on ωB97X-D3(BJ) structures, with a shared spin–orbit shift and, unless the value is vertical, zero-point energy. A member may never have been made. Each ion has the lowest form that any start reached. Other isomers weren't searched for, and may lie lower. The check that follows covers only the members that are marked as within it. On 16 measured thresholds of dissociative ionisation (of halomethanes, three hydrides and three carbonyls), ωB97M-V is off by a mean of 0.25 eV (2.1%), which passes the limit of 3% that was set beforehand, as do its trends."], "members": [{"member": "e⁻ + Ta(O)H → TaO⁺ + H + 2 e⁻ (X = H)", "note": "The singlet of Ta(O)H lies too close to its triplet to be sure of its spin.", "ωB97M-V": 10.53, "PBE0-D3(BJ)": 10.46, "r²SCAN-D4": 10.52, "B2GP-PLYP-D3(BJ)": 10.28, "CCSD(T)": 10.36}, {"member": "e⁻ + Ta(O)Me → TaO⁺ + CH3 + 2 e⁻ (X = Me)", "note": "In ωB97M-V, Ta(O)Me is a mixture of spins (⟨S²⟩ is 0.50, against 0.00 for a pure singlet), and no energy is corrected for that.", "ωB97M-V": 10.68, "PBE0-D3(BJ)": 10.56, "r²SCAN-D4": 10.5, "B2GP-PLYP-D3(BJ)": 10.44, "CCSD(T)": 10.48}, {"member": "e⁻ + TaOF → TaO⁺ + F + 2 e⁻ (X = F)", "note": "In ωB97M-V, TaOF is a mixture of spins (⟨S²⟩ is 0.41, against 0.00 for a pure singlet), and no energy is corrected for that.", "ωB97M-V": 13.97, "PBE0-D3(BJ)": 13.74, "r²SCAN-D4": 13.93, "B2GP-PLYP-D3(BJ)": 13.73, "CCSD(T)": 13.84}, {"member": "e⁻ + TaOCl → TaO⁺ + Cl + 2 e⁻ (X = Cl)", "note": "The methods disagree on the spin of TaOCl: the triplet is lower in PBE0-D3(BJ), by up to 0.03 eV. The relaxed TaOCl is taken as the singlet in every method. In ωB97M-V, TaOCl is a mixture of spins (⟨S²⟩ is 0.64, against 0.00 for a pure singlet), and no energy is corrected for that. Its own record has more doubts.", "ωB97M-V": 12.53, "PBE0-D3(BJ)": 12.41, "r²SCAN-D4": 12.54, "B2GP-PLYP-D3(BJ)": 12.34, "CCSD(T)": 12.34}, {"member": "e⁻ + TaOBr → TaO⁺ + Br + 2 e⁻ (X = Br)", "note": "The methods disagree on the spin of TaOBr: the singlet is lower in ωB97M-V, by up to 0.04 eV. The relaxed TaOBr is taken as the triplet in every method.", "ωB97M-V": 11.61, "PBE0-D3(BJ)": 11.7, "r²SCAN-D4": 11.81, "B2GP-PLYP-D3(BJ)": 11.61, "CCSD(T)": 11.51}, {"member": "e⁻ + TaOI → TaO⁺ + I + 2 e⁻ (X = I)", "note": "The spin–orbit shift, which is only rough for a transition metal's ions, is 0.34 eV for this value. The singlet of TaOI lies too close to its triplet to be sure of its spin.", "ωB97M-V": 10.81, "PBE0-D3(BJ)": 10.95, "r²SCAN-D4": 11.0, "B2GP-PLYP-D3(BJ)": 10.89, "CCSD(T)": 10.72}, {"member": "e⁻ + TaO(NH2) → TaO⁺ + NH2 + 2 e⁻ (X = NH2, amido)", "note": "In ωB97M-V, TaO(NH2) is a mixture of spins (⟨S²⟩ is 0.21, against 0.00 for a pure singlet), and no energy is corrected for that.", "ωB97M-V": 12.11, "PBE0-D3(BJ)": 11.92, "r²SCAN-D4": 11.89, "B2GP-PLYP-D3(BJ)": 11.88, "CCSD(T)": 12.04}, {"member": "e⁻ + TaO(OH) → TaO⁺ + OH + 2 e⁻ (X = OH, hydroxo)", "note": "In ωB97M-V, TaO(OH) is a mixture of spins (⟨S²⟩ is 0.28, against 0.00 for a pure singlet), and no energy is corrected for that.", "ωB97M-V": 13.07, "PBE0-D3(BJ)": 12.84, "r²SCAN-D4": 12.92, "B2GP-PLYP-D3(BJ)": 12.84, "CCSD(T)": 12.98}, {"member": "e⁻ + TaO(OMe) → TaO⁺ + OCH3 + 2 e⁻ (X = OMe, methoxo)", "note": "In ωB97M-V, TaO(OMe) is a mixture of spins (⟨S²⟩ is 0.18, against 0.00 for a pure singlet), and no energy is corrected for that.", "ωB97M-V": 12.62, "PBE0-D3(BJ)": 12.37, "r²SCAN-D4": 12.41, "B2GP-PLYP-D3(BJ)": 12.51, "CCSD(T)": 12.65}], "agreement": {"margin": 0.05, "all methods": {"on_each_member's_sign": {"agree": 9, "disagree": 0}, "on_each_pair's_order": {"agree": 34, "disagree": 1, "too_close_to_tell": 1}}, "PBE0-D3(BJ) against ωB97M-V": {"on_each_member's_sign": {"agree": 9, "disagree": 0}, "on_each_pair's_order": {"agree": 35, "disagree": 0, "too_close_to_tell": 1}, "mean_difference": -0.109, "mean_absolute_difference_as_percent_of_the_mean_size": 1.3, "mean_absolute_difference_in_changes_between_members_as_percent_of_their_mean_size": 11.4}, "r²SCAN-D4 against ωB97M-V": {"on_each_member's_sign": {"agree": 9, "disagree": 0}, "on_each_pair's_order": {"agree": 34, "disagree": 1, "too_close_to_tell": 1}, "mean_difference": -0.0456, "mean_absolute_difference_in_changes_between_members_as_percent_of_their_mean_size": 13.3}, "B2GP-PLYP-D3(BJ) against ωB97M-V": {"on_each_member's_sign": {"agree": 9, "disagree": 0}, "on_each_pair's_order": {"agree": 36, "disagree": 0}, "mean_difference": -0.157, "mean_absolute_difference_as_percent_of_the_mean_size": 1.5, "mean_absolute_difference_in_changes_between_members_as_percent_of_their_mean_size": 9.2}, "CCSD(T) against ωB97M-V": {"on_each_member's_sign": {"agree": 9, "disagree": 0}, "on_each_pair's_order": {"agree": 36, "disagree": 0}, "mean_difference": -0.112, "mean_absolute_difference_as_percent_of_the_mean_size": 1.0, "mean_absolute_difference_in_changes_between_members_as_percent_of_their_mean_size": 5.8}}}, {"quantity": "the threshold at 0 K of dissociative attachment, with the electron on what remains, in eV", "methods_and_checks": ["A threshold is the least energy that an electron has to bring for the parts at rest, with no barrier or resonance calculated, and a negative one means that the step gives out energy. Single points in PySCF, in a triple-zeta basis with diffuse functions (quadruple zeta for CCSD(T)), on ωB97X-D3(BJ) structures, with a shared spin–orbit shift and, unless the value is vertical, zero-point energy. A member may never have been made. Each ion has the lowest form that any start reached. Other isomers weren't searched for, and may lie lower. Thresholds of attachment aren't checked against measurements."], "members": [{"member": "e⁻ + Ta(O)H → TaO⁻ + H (X = H)", "note": "The singlet of Ta(O)H lies too close to its triplet to be sure of its spin. Its own record has more doubts.", "ωB97M-V": 1.66, "PBE0-D3(BJ)": 1.71, "r²SCAN-D4": 1.88, "B2GP-PLYP-D3(BJ)": 1.73}, {"member": "e⁻ + Ta(O)Me → TaO⁻ + CH3 (X = Me)", "note": "In ωB97M-V, Ta(O)Me is a mixture of spins (⟨S²⟩ is 0.50, against 0.00 for a pure singlet), and no energy is corrected for that. Its own record has more doubts.", "ωB97M-V": 1.81, "PBE0-D3(BJ)": 1.81, "r²SCAN-D4": 1.85, "B2GP-PLYP-D3(BJ)": 1.88, "CCSD(T)": 1.63}, {"member": "e⁻ + TaOF → TaO⁻ + F (X = F)", "note": "In ωB97M-V, TaOF is a mixture of spins (⟨S²⟩ is 0.41, against 0.00 for a pure singlet), and no energy is corrected for that. Its own record has more doubts.", "ωB97M-V": 5.11, "PBE0-D3(BJ)": 4.99, "r²SCAN-D4": 5.28, "B2GP-PLYP-D3(BJ)": 5.17, "CCSD(T)": 4.98}, {"member": "e⁻ + TaOCl → TaO⁻ + Cl (X = Cl)", "note": "The methods disagree on the spin of TaOCl: the triplet is lower in PBE0-D3(BJ), by up to 0.03 eV. The relaxed TaOCl is taken as the singlet in every method. Its own record has more doubts.", "ωB97M-V": 3.53, "PBE0-D3(BJ)": 3.53, "r²SCAN-D4": 3.76, "B2GP-PLYP-D3(BJ)": 3.66, "CCSD(T)": 3.36}, {"member": "e⁻ + TaOBr → TaO⁻ + Br (X = Br)", "note": "The methods disagree on the spin of TaOBr: the singlet is lower in ωB97M-V, by up to 0.04 eV. The relaxed TaOBr is taken as the triplet in every method. Its own record has more doubts.", "ωB97M-V": 2.74, "PBE0-D3(BJ)": 2.95, "r²SCAN-D4": 3.16, "B2GP-PLYP-D3(BJ)": 3.05, "CCSD(T)": 2.66}, {"member": "e⁻ + TaOI → TaO⁻ + I (X = I)", "note": "The singlet of TaOI lies too close to its triplet to be sure of its spin. Its own record has more doubts.", "ωB97M-V": 1.95, "PBE0-D3(BJ)": 2.2, "r²SCAN-D4": 2.35, "B2GP-PLYP-D3(BJ)": 2.34, "CCSD(T)": 1.86}, {"member": "e⁻ + TaO(NH2) → TaO⁻ + NH2 (X = NH2, amido)", "note": "In ωB97M-V, TaO(NH2) is a mixture of spins (⟨S²⟩ is 0.21, against 0.00 for a pure singlet), and no energy is corrected for that. Its own record has more doubts.", "ωB97M-V": 3.25, "PBE0-D3(BJ)": 3.17, "r²SCAN-D4": 3.24, "B2GP-PLYP-D3(BJ)": 3.33, "CCSD(T)": 3.18}, {"member": "e⁻ + TaO(OH) → TaO⁻ + OH (X = OH, hydroxo)", "note": "In ωB97M-V, TaO(OH) is a mixture of spins (⟨S²⟩ is 0.28, against 0.00 for a pure singlet), and no energy is corrected for that. Its own record has more doubts.", "ωB97M-V": 4.2, "PBE0-D3(BJ)": 4.09, "r²SCAN-D4": 4.27, "B2GP-PLYP-D3(BJ)": 4.29, "CCSD(T)": 4.12}, {"member": "e⁻ + TaO(OMe) → TaO⁻ + OCH3 (X = OMe, methoxo)", "note": "In ωB97M-V, TaO(OMe) is a mixture of spins (⟨S²⟩ is 0.18, against 0.00 for a pure singlet), and no energy is corrected for that. Its own record has more doubts.", "ωB97M-V": 3.75, "PBE0-D3(BJ)": 3.62, "r²SCAN-D4": 3.76, "B2GP-PLYP-D3(BJ)": 3.96, "CCSD(T)": 3.79}]}]}